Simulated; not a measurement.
{"formula": "C13H13NO6", "space_group": "P-1", "property": "refractive index and optical absorption", "method": {"name": "r²SCAN+rVV10 by independent particles, moved to HSE06's gap, without excitons, local fields, phonons or spin–orbit coupling", "program": "dft", "known_error": "In our tests on three crystals of molecules or rare-gas atoms the refractive index was 6 to 9% too high, partly because their relaxed cells are denser than the measured ones."}, "notes": ["Local fields, which are strong in a molecule or a molecular ion, would lower the index most along its bonds, and can halve the birefringence, though they hardly changed a carbonate's.", "The onsets rest on HSE06's gap, which is too narrow in such crystals, and leave out excitons, which lower a real edge and so take back much of that error, or reverse it. In our two tests, that gap lay 0.3 and 0.4 eV above the measured edge of absorption.", "Coordinates of k are in the reciprocal axes of the conventional cell.", "The remaining notes are on the crystal's structure and ground state.", "In a crystal of molecules, the gap in r²SCAN+rVV10 was typically 35 to 45% narrower than by G₀W₀ in our tests."], "values": {"refractive_index_at_long_wavelengths": 1.8, "electronic_permittivity": 3.27, "refractive_index_at_589_nm": 1.9, "refractive_index_at_589_nm_by_polarisation": {"at 40° from b": 1.56, "at 39° from a": 1.86, "at 50° from b": 2.28}, "birefringence_at_long_wavelengths": 0.509, "birefringence_at_589_nm": 0.721, "abbe_number": 7.4, "onset_of_direct_absorption_at_1_per_μm_eV": 3.03, "onset_above_band_gap_eV": 0.07, "onset_of_direct_absorption_at_10_per_μm_eV": 3.06, "direct_absorption_at_589_nm_per_μm": 0, "efficiency_of_an_ideal_solar_cell_0.5_μm_thick_by_direct_absorption_percent": 4.1}, "structure": {"cell": {"a": 8.013, "b": 8.286, "c": 10.231, "alpha": 85.71, "beta": 74.16, "gamma": 68.45}, "sites": [["C", "2i", 0.0028, 0.2553, 0.0084], ["C", "2i", 0.0053, 0.8628, 0.8943], ["C", "2i", 0.0415, 0.274, 0.47], ["C", "2i", 0.152, 0.0153, 0.1572], ["C", "2i", 0.1545, 0.058, 0.2978], ["C", "2i", 0.1588, 0.305, 0.9363], ["C", "2i", 0.1586, 0.3763, 0.8069], ["C", "2i", 0.1916, 0.8733, 0.8332], ["C", "2i", 0.3037, 0.2954, 0.9926], ["C", "2i", 0.3018, 0.4282, 0.7332], ["C", "2i", 0.3705, 0.9842, 0.6571], ["C", "2i", 0.4471, 0.3476, 0.9201], ["C", "2i", 0.4455, 0.4107, 0.7908], ["H", "2i", 0.0249, 0.1749, 0.5429], ["H", "2i", 0.0781, 0.6062, 0.5034], ["H", "2i", 0.0435, 0.3906, 0.765], ["H", "2i", 0.1255, 0.677, 0.0211], ["H", "2i", 0.1484, 0.8844, 0.1626], ["H", "2i", 0.1691, 0.2964, 0.465], ["H", "2i", 0.2863, 0.0049, 0.0879], ["H", "2i", 0.301, 0.2554, 0.0959], ["H", "2i", 0.3041, 0.4816, 0.6333], ["H", "2i", 0.3461, 0.0724, 0.5748], ["H", "2i", 0.4277, 1.0311, 0.7247], ["H", "2i", 0.4637, 0.8544, 0.6177], ["H", "2i", 0.443, 0.6591, 0.0355], ["O", "2i", 0.0473, 0.2222, 0.337], ["O", "2i", 0.1907, 0.9792, 0.728], ["O", "2i", 0.2455, 0.9556, 0.3655], ["O", "2i", 0.2704, 0.5627, 0.236], ["O", "2i", 0.3314, 0.7945, 0.8702], ["O", "2i", 0.415, 0.4608, 0.3918], ["N", "2i", 0.4033, 0.5341, 0.284]], "relaxed_in": "r²SCAN+rVV10", "starting_structure": "a measured one from the Crystallography Open Database"}, "ground_state": {"method": "r²SCAN+rVV10", "program": "dft", "energy_above_hull_meV_per_atom": 326, "magnetic_order": "none"}, "notes_on_the_results": {"notes": ["Every transition is moved up by 0.78 eV, which makes the least direct gap 3.03 eV, as in HSE06. The band gap in HSE06 is 2.96 eV, and without phonons nothing is absorbed between the two.", "The transition across r²SCAN+rVV10's least direct gap, at a point near k = (0.34, 0.58, −0.1), is weak: its Kane energy 2|p|²/m is 0.90 eV, as a mean over polarisations. The first transition at that point whose mean Kane energy is 1 eV or more lies 2.88 eV higher. But absorption is strong just above that gap, so the transition across the least direct gap doesn't describe the edge.", "Some polarisation reaches 1 per μm at 3.03 eV, and at 3.31 eV all of them do, a spread of 0.27 eV. The first polarisation lies at 41° from b and the last at 24° from c, 87° apart.", "Up to 10 eV, the mean ε₂, smoothed by 0.1 eV, has 8 peaks, of which the lowest in energy and the most prominent are 3.7 at 3.2 eV, 1.6 at 5.2 eV, 2.1 at 6.5 eV and 2.1 at 7.3 eV.", "The mean indices, the absorption, its onsets and the efficiency are from n and k averaged over the three principal polarisations, whose permittivities are the eigenvalues of the complex tensor. The electronic permittivity is the mean of those eigenvalues in the static limit, and so needn't be the mean index squared.", "Sunlight (AM1.5G) offers 2.1 mA/cm² above the band gap of 2.96 eV, of which a film 500 nm thick on a mirror, with no reflection at its front, absorbs 1.7 by direct transitions. With only the radiative loss of a perfect absorber with that gap, a film's efficiency would be 4.1%.", "The remaining notes are on the crystal's structure and ground state.", "Its volume ends 8% smaller than in the measured structure from which it began. The calculation leaves out thermal and zero-point expansion."]}, "run_times": {"this_property": ["HSE06 single point with band energies (66 atoms, 18 k-points, bands at 8 k-points): 67 s on 32 vCPUs (Intel Xeon).", "r²SCAN+rVV10 single point with independent-particle optics (66 atoms, 36 k-points, 258 bands, k·p interpolation between the k-points): 33 s on 16 vCPUs (AMD EPYC).", "r²SCAN+rVV10 single point with independent-particle optics (66 atoms, 36 k-points, 1 k-point for the optics, 84 empty bands): 56 s on 16 vCPUs (Intel Xeon).", "Together these used 59 vCPU-minutes."]}}